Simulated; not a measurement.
{"formula": "NaGaGeTe3", "space_group": "Cmcm", "property": "orbital make-up of the electronic states", "method": {"name": "r²SCAN+rVV10, with Löwdin's projections of the states", "program": "our DFT code", "known_error": "In our tests on 61 crystals, our DFT code and VASP agreed within 0.05 eV on a centre and 1 point on a share nine times in ten, but another choice of orbitals often changes a share by 10 to 60% of itself, and typically moves a centre by 0.1 eV, or by 0.3 for an early metal's d and 0.7 for a metal's p."}, "notes": ["Our DFT code projects the states on free atoms' orbitals, made orthogonal by Löwdin's method, and our own script averages over energy, so counts and shares are approximate.", "A shell's centre is the mean energy of the middle 80% of its filled states, over all its element's atoms, and its marks are the means around their 10% and 90% points. Its count includes its share of the bonds, so a formally empty shell has one too.", "Energies are from the Fermi level, and states are counted down to −17 eV. A shell may have gaps between its marks, so its centre is a mean and needn't be a level. Weight in a distant band can pull a mark far out, and the centre too.", "Densities of states are of both spins, and are converged to about 5%, except beside narrow peaks and in dips. Those at the Fermi level are averaged over about 0.1 eV, so beside a steep edge they take in its tail.", "The rest of the states lies in shells that aren't named, such as most elements' outer s, or in no orbital, as between the atoms. Most metals' empty p shells aren't projected on, so their neighbours' counts and shares take in part of that weight.", "These states are calculated without spin–orbit coupling, which would split Te 5p."], "caution": "The crystal's structure or ground state is in some doubt; see the notes after the results.", "structure": {"cell": {"a": 4.256, "b": 14.442, "c": 11.242}, "sites": [["Na", "4c", 0, 0.2413, 0.25], ["Ga", "4c", 0, 0.5398, 0.25], ["Ge", "4a", 0, 0, 0], ["Te", "4c", 0, 0.925, 0.25], ["Te", "8f", 0, 0.3611, 0.5593]], "relaxed_in": "r²SCAN+rVV10", "starting_structure": "a calculated one from the Open Quantum Materials Database"}, "values": {"filled_shells": {"Ga 4s": {"electrons_per_atom": 1.2, "centre_eV": -7.45, "lower_mark_eV": -12.5, "upper_mark_eV": -4.1}, "Ga 4p": {"electrons_per_atom": 1.9, "centre_eV": null, "lower_mark_eV": null, "upper_mark_eV": -1.9}, "Ge 4s": {"electrons_per_atom": 1.9, "centre_eV": -7.11, "lower_mark_eV": -10.8, "upper_mark_eV": -1.1}, "Ge 4p": {"electrons_per_atom": 2.0, "centre_eV": null, "lower_mark_eV": null, "upper_mark_eV": -1.8}, "Te 5s": {"electrons_per_atom": 1.8, "centre_eV": -11.2, "lower_mark_eV": -12.7, "upper_mark_eV": -6.6}, "Te 5p": {"electrons_per_atom": 4.4, "centre_eV": -2.74, "lower_mark_eV": -5.8, "upper_mark_eV": -1.1}}, "states_at_the_fermi_level_per_eV_per_atom": 0.031, "mean_states_per_eV_per_atom_in_ranges_from_the_fermi_level": {"−1.5 to 0 eV": 0.39, "−0.3 to 0 eV": 0.045, "0 to 0.3 eV": 0.022, "0 to 1.5 eV": 0.15}, "shares_at_the_fermi_level_percent": {"Te 5p": 50, "Ge 4p": 18, "Ge 4s": 13, "Ga 4s": 12, "Ga 4p": 5, "the rest": 2}, "states_at_the_fermi_level_per_eV_per_atom_of_its_element": {"Ga 4s": 0.022, "Ga 4p": 0.009, "Ge 4s": 0.024, "Ge 4p": 0.033, "Te 5s": 0.0, "Te 5p": 0.032}}, "ground_state": {"method": "r²SCAN+rVV10", "program": "our DFT code", "energy_above_hull_meV_per_atom": 60, "magnetic_order": "none"}, "notes_on_the_results": {"notes": ["Part of Ga 4p lies far down, among the s bands, which pull its lower mark down to −11.8 eV, and can pull its centre too, which comes out at −5.66 eV, so neither is given as a value.", "Part of Ge 4p lies far down, among the s bands, which pull its lower mark down to −10.7 eV, and can pull its centre too, which comes out at −4.05 eV, so neither is given as a value.", "Within 1.5 eV of the Fermi level the density of states, per eV and atom and averaged over about 0.1 eV, is highest (1.06) at −1.35 eV. Within 1.5 eV of the Fermi level it is lowest (0.018) at +0.05 eV.", "The remaining notes are on the crystal's structure and ground state.", "The ground state's bands, in r²SCAN+rVV10, touch or overlap only slightly, and that functional can close a real gap."]}, "run_times": {"this_property": ["Our DFT code, r²SCAN+rVV10 single point with density of states (12 atoms, 324 k-points, 1,536-point k-mesh for the density of states): 2.2 min on 16 vCPUs (Intel Xeon)."]}}